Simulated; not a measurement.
{"formula": "ZrPtZn5", "space_group": "P4/mmm", "property": "surface energy and work function", "of": {"face": "(1 0 0)", "terminations": ["ZrPtZn2, with 3 Zn at 2.15 Å beneath it as cut", "3 Zn, with ZrPtZn2 at 2.15 Å beneath it as cut"]}, "method": {"name": "r²SCAN on a slab", "program": "dft", "known_error": "In our r²SCAN tests, work functions were 0.2 eV too low on average and up to 0.7 (37 faces of 16 crystals), and five elements' mean surface energies within 21% of measurement; compounds' are untested."}, "notes": ["The surface stress is rough: in our test on one face of a metal, it went from 0.8 to 1.9 N/m with the mesh and the thickness.", "The cut breaks 22.1 Zn–Zn (2.80 to 3.04 Å), 14.7 Zr–Zn (2.80 to 3.04 Å) and 7.4 Pt–Zn (2.54 Å) bonds per nm², for the two new faces together.", "The slab's two sides differ, so its energy and stress are their means, and any pair of numbers is in the order of the terminations.", "The slab is bare and stoichiometric. A learned potential (PET-OMat) chose its cut and starting positions, from which r²SCAN relaxed it, with its middle held. A reconstruction may have been missed, and no other thickness was tried.", "The values leave out spin–orbit coupling."], "values": {"mean_surface_energy_J_per_m2": 1.5, "work_function_eV": [4.44, 3.94], "mean_tensile_surface_stress_averaged_over_directions_N_per_m": 0.4, "outer_atoms_move_out_from_slab_middle_A": [{"Zr": -0.06, "Pt": -0.04, "Zn": -0.01}, {"Zn": {"least": -0.33, "greatest": -0.01}}]}, "structure": {"cell": {"a": 4.293, "c": 6.323}, "sites": [["Zr", "1a", 0, 0, 0], ["Pt", "1b", 0, 0, 0.5], ["Zn", "1c", 0.5, 0.5, 0], ["Zn", "4i", 0, 0.5, 0.285]], "relaxed_in": "r²SCAN", "starting_structure": "a calculated one from the Alexandria database", "slab": {"atoms": 28, "thickness_A": 17.2, "surface_cell": {"a": 4.29, "b": 6.32, "gamma": 90.0}}}, "ground_state": {"method": "r²SCAN", "program": "dft", "energy_above_hull_meV_per_atom": 25, "magnetic_order": "none"}, "notes_on_the_results": {"notes": ["Another cut of this face gives 1.52 J/m²."]}, "run_times": {"this_property": ["The learned potential PET-OMat, first guess at the structure, which DFT may not use (7 atoms): 8 s on 4 vCPUs (AMD EPYC).", "The learned potential PET-OMat, screening and relaxations of candidate slabs, 3 runs (at most 112 atoms): from 56 s (1 face) to 6.1 min (13 faces) on 16 vCPUs, summing to 8.6 min.", "r²SCAN relaxation in a fixed cell, 4 runs (cell with vacuum): from 24 s (21 atoms, 81 k-points, 4 steps) to 4.0 min (56 atoms, 30 k-points, 5 steps) on 16 vCPUs, summing to 6.6 min.", "r²SCAN relaxation in a fixed cell (28 atoms, 54 k-points, cell with vacuum, 4 steps): 84 s on 4 vCPUs (AMD EPYC 9R45).", "r²SCAN single point, 6 runs: from 15 s (7 atoms, 1,859 k-points) to 2.7 min (28 atoms, 117 k-points, cell with vacuum) on 4 vCPUs, summing to 8.1 min.", "r²SCAN single point, 4 runs: from 19 s (21 atoms, 169 k-points, cell with vacuum) to 2.0 min (56 atoms, 63 k-points, cell with vacuum) on 16 vCPUs, summing to 3.4 min.", "Together these used 5.6 vCPU-hours.", "These runs were for 5 cuts of its faces together."]}}